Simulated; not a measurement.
{"fragment": "Ni(tmeda)", "formula": "NiC6H16N2", "covered_by": "Ni*, 18 in the cell, or 15.6 a nm²", "abbreviations": {"tmeda": "tetramethylethylenediamine, C6H16N2"}, "face": "NiSi₂(111)", "about": "Part of a network of reactions for the thermal atomic layer deposition of NiSi2 on itself. The slab was cut from the crystal at rev-vdW-DF2's lattice (a = 5.437 Å), and is 10.9 Å thick, with its lowest 50% of atoms held and Si outermost. In rev-vdW-DF2 it had the lowest surface energy of 18 endings of 9 low-index faces that aren't polar, each in its smallest cell, at chemical potentials midway between those of the film's equilibria with its two neighbouring solids. In rev-vdW-DF2's tests of this slab with Cl, CO and an adatom, a finer k-mesh than the energies' moved an energy of adsorption by up to 0.02 eV (2.5%), a wider cell (where the site was the same) by 0.009 eV (1.1%), and more held layers by 0.01 eV (1.2%), where the percentages are of those energies' mean size.", "method": "Plane-wave PAW DFT in our DFT code. rev-vdW-DF2 made the structures and vibrations, from starts that learned potentials proposed, and r²SCAN+rVV10, optB88-vdW and RPBE are single points on those structures. optB88-vdW is close kin to rev-vdW-DF2, so their agreement shows little. RPBE has no dispersion, so it binds large fragments too weakly, to the slab and to each other. A star marks what is adsorbed. Energies are electronic, with no zero-point energy unless they say so. PET-MAD ran with D3 dispersion. The slab is Ni36Si72, with its lowest 54 atoms held, in a cell of 1.15 nm² by 30 Å, with a dipole correction. Its k-mesh is 2×2 shifted for structures and 3×3 shifted for energies, which are extrapolated from a Gaussian smearing of 0.2 eV. Each energy had a search for lower electronic states. rev-vdW-DF2's also tested for a magnet, and the other methods have spin only where it found one. But r²SCAN+rVV10, which favours magnets, was tried with spin on this layer in any case. In a bond or a structure the slab's atoms are marked (s) and the layer's (l), and z is from the slab's highest atom under the layer alone. Atoms count as bonded within 1.22 times the sum of their covalent radii plus 0.1 Å, and hollows of different stacking aren't told apart. Wavenumbers are with the slab held still, so by the reduced mass the stretch of a bond to one of its atoms is too low, by up to about half where that atom is much the lighter. The layer is held still too, so the stretch of a heavy atom's bond to one of its light atoms can be several times too low. The layer serves as the surface. Its atoms stay near their places in the lowest arrangement found in which all touch the slab, and none of the slab's moves by over about 1.8 Å. Each energy is taken against that layer alone. Whatever the equation names is added to the whole layer. Whether such a layer would form, or last at a process's temperature, isn't tested here.", "the_layer_alone_in_rev-vdW-DF2": {"copies_by_their_bonds": {"Ni to 3 Ni and 4 Si": 9, "Ni to 1 Ni and 3 Si": 9}, "contacts_of_bonding_length_between_copies": {"Ni–Ni": 27}, "it_rebuilds_the_face": "It moves atoms of the slab by up to about 1.4 Å."}, "known_errors": ["Against 9 binding energies of H, O and small molecules on Ru, Rh and Ir, derived from measurements, the mean absolute error was 0.33 eV (29% of the mean size) in rev-vdW-DF2, 0.49 (43%) in r²SCAN+rVV10, 0.33 (29%) in optB88-vdW and 0.29 (25%) in RPBE. In rev-vdW-DF2, all of them were too strong. RPBE's error is mostly that of NH₃ and two alkanes, which it binds too weakly or not at all. In rev-vdW-DF2, 7 differences between them of over 0.2 eV (0.61 on average) were 25% off, and 100% had the right sign. So rev-vdW-DF2 missed our pass mark (0.2 eV and 25%, with differences under 50% off and 85% right in sign). Trends between faces are barely tested. No measured case had a halogen, a precursor or a large ligand, or was on Mo or a compound.", "In all 26 whole reactions that were checked against tabulated enthalpies (of metal halides, carbonyls and RuO₄), all four methods put the way from the gaseous precursor to the film too far uphill, by a mean 1.6 to 1.9 eV a molecule (47% to 57% of the mean size). Their spread doesn't show this error, and how it's shared among the steps is unknown.", "That check is of clean faces. Among spectators only two values were checked, water's binding among O on Ru and CO's barrier to burning among O on Rh (with 0.44 of a layer, against the measured 0.5), and the mean absolute error was 0.18 eV (20% of the mean size) in rev-vdW-DF2, 0.33 (37%) in r²SCAN+rVV10, 0.18 (21%) in optB88-vdW and 0.27 (30%) in RPBE. These are too few for a pass.", "A lower arrangement may exist. A fragment that is no step's reactant has seldom had such a start.", "Of 161 random states and tops on covered faces, a search twice as long from another seed found one lower by over 0.1 eV for 29 (18%), by 1.12 eV at most, and only a higher one for 25. It found one for 1 of the 2 that had none.", "In 14 random cases with no spin in the narrower cells, VASP's r²SCAN+rVV10 gave the saddles' heights over their two ends within 0.008 eV of this program's on average (1.0% of their mean size), and 0.04 eV at worst."], "search": "The learned potential PET-MAD relaxed 112 starts, and then 96 changes to the lowest. Another learned potential relaxed the lowest again, with more starts. DFT relaxed 5 of the proposed structures.", "reaction": "Ni(solid) + 6 CH4(g) + 2 NH3(g) → Ni(tmeda)* + 7 H2(g)", "its_energy_eV": {"covered": {"rev-vdW-DF2": 4.23, "r²SCAN+rVV10": 4.68, "optB88-vdW": 4.09, "RPBE": 7.25, "range": "3.16 eV, 62% of their mean size (0.59 eV without RPBE)", "signs": "agree"}, "clean": {"rev-vdW-DF2": 3.86, "r²SCAN+rVV10": 4.38, "optB88-vdW": 3.78, "RPBE": 6.7}}, "rise_from_the_clean_face_eV": {"rev-vdW-DF2": 0.37, "r²SCAN+rVV10": 0.3, "optB88-vdW": 0.31, "RPBE": 0.55, "range": "0.25 eV, 65% of their mean size (0.07 eV without RPBE)", "signs": "agree"}, "in_rev-vdW-DF2": {"bonded": "Ni to 4 Ni and 3 Si; N to 1 Ni", "bonded_on_the_clean_face": "Ni to 3 Ni and 4 Si; N to 1 Si", "bonds_to_the_slab_Å": {"Ni1–Ni(l)": [2.3, 2.41, 2.41, 2.56], "Ni1–Si(s)": [2.62, 2.7, 2.74], "N6–Ni(l)": [2.22]}, "own_bonds_Å": {"C2–N6": 1.48, "N6–C7": 1.48, "N6–C11": 1.49, "C11–C14": 1.53, "Ni1–N17": 1.98, "C14–N17": 1.49, "N17–C18": 1.48, "N17–C22": 1.49}, "bader_charge_e": 0.25, "bader_charges_e": {"Ni1": 0.14, "C2": 0.28, "N6": -0.91, "C7": 0.29, "C11": 0.3, "C14": 0.3, "N17": -0.93, "C18": 0.29, "C22": 0.28}, "work_function_eV": {"the_layer_alone": 4.96, "with_it": 3.21}, "wavenumbers_cm-1": "50 59 65 94 112 130 136 160 167 204 211 255 273 281 306 313 327 343 361 435 450 458 483 556 785 796 880 952 975 992 1002 1011 1062 1075 1084 1113 1141 1162 1168 1207 1218 1284 1299 1342 1367 1380 1388 1402 1406 1408 1416 1417 1422 1427 1430 1433 1438 1443 1453 2838 2852 2861 2871 2873 2879 2898 2920 2984 2989 2998 3010 3014 3025 3037 3052", "structure_Å": "Ni1 0.00 0.00 1.64; C2 -2.94 -3.10 3.08; H3 -3.76 -3.40 2.40; H4 -3.24 -3.34 4.12; H5 -2.04 -3.67 2.81; N6 -2.68 -1.65 2.94; C7 -3.92 -0.93 3.28; H8 -3.82 0.14 3.10; H9 -4.73 -1.29 2.61; H10 -4.21 -1.13 4.33; C11 -1.62 -1.35 3.94; H12 -1.97 -1.75 4.92; H13 -0.74 -1.95 3.65; C14 -1.23 0.11 4.13; H15 -1.97 0.78 3.67; H16 -1.21 0.35 5.22; N17 0.09 0.48 3.56; C18 1.20 -0.23 4.24; H19 2.15 0.10 3.80; H20 1.19 0.02 5.32; H21 1.12 -1.31 4.11; C22 0.29 1.94 3.74; H23 0.28 2.19 4.82; H24 1.25 2.23 3.30; H25 -0.52 2.49 3.23; Si(s) -2.06 0.99 0.14; Si(s) -0.16 -2.29 0.23; Si(s) 1.76 1.00 -0.03; Ni(l) -0.20 -0.14 -0.65; Ni(l) -2.10 -1.21 0.84; Ni(l) 1.79 -1.20 0.56; Ni(l) -0.15 2.13 0.52"}, "run_times": ["a search for a fragment's layers with the learned potential PET-MAD (135 atoms): 3,081 s on 16 vCPUs (AMD EPYC).", "anneals by molecular dynamics, and relaxations with a learned potential, and not DFT (126 atoms): 50 s on one shared H100.", "relaxations with a learned potential, and not DFT, 2 runs (126 to 151 atoms): 1 to 65 s each on one shared H100.", "rev-vdW-DF2 relaxation of a slab in our DFT code, 8 runs (126 to 151 atoms): 129 to 943 s each on 16 vCPUs (AMD EPYC, Intel Xeon).", "rev-vdW-DF2 single point on a slab in our DFT code, with a search for lower electronic states, 5 runs (126 to 151 atoms): 41 to 2,800 s each on 16 vCPUs (AMD EPYC, Intel Xeon).", "a search for a fragment's poses with the learned potential PET-MAD (151 atoms): 1,463 s on 16 vCPUs (Intel Xeon).", "r²SCAN+rVV10 single point on a slab in our DFT code, with a search for lower electronic states, 2 runs (126 to 151 atoms): 248 to 452 s each on 16 vCPUs (AMD EPYC, Intel Xeon).", "optB88-vdW single point on a slab in our DFT code, with a search for lower electronic states, 2 runs (126 to 151 atoms): 110 to 238 s each on 16 vCPUs (Intel Xeon).", "RPBE single point on a slab in our DFT code, with a search for lower electronic states, 2 runs (126 to 151 atoms): 60 to 131 s each on 16 vCPUs (AMD EPYC, Intel Xeon).", "r²SCAN+rVV10 single point on a slab in our DFT code, with a search for lower electronic states, 2 runs (126 to 151 atoms): 729 to 1,058 s each on 32 vCPUs (AMD EPYC, Intel Xeon).", "rev-vdW-DF2 force constants of an adsorbate by finite differences in our DFT code, 5 runs (151 atoms): 759 to 1,695 s each on 16 vCPUs (AMD EPYC, Intel Xeon)."]}